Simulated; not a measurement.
{"formula": "HfAs2", "space_group": "P4/nmm", "property": "orbital make-up of the electronic states", "method": {"name": "r²SCAN, with Löwdin's projections of the states", "program": "our DFT code", "known_error": "In our tests on 61 crystals, our DFT code and VASP agreed within 0.05 eV on a centre and 1 point on a share nine times in ten, but another choice of orbitals often changes a share by 10 to 60% of itself, and typically moves a centre by 0.1 eV, or by 0.3 for an early metal's d and 0.7 for a metal's p."}, "notes": ["Our DFT code projects the states on free atoms' orbitals, made orthogonal by Löwdin's method, and our own script averages over energy, so counts and shares are approximate.", "A shell's centre is the mean energy of the middle 80% of its filled states, over all its element's atoms, and its marks are the means around their 10% and 90% points. Its count includes its share of the bonds, so a formally empty shell has one too.", "Energies are from the Fermi level, and states are counted down to −17 eV. A shell may have gaps between its marks, so its centre is a mean and needn't be a level. Weight in a distant band can pull a mark far out, and the centre too.", "Densities of states are of both spins, and are converged to about 5%, except beside narrow peaks and in dips. Those at the Fermi level are averaged over about 0.1 eV, so beside a steep edge they take in its tail.", "The rest of the states lies in shells that aren't named, such as most elements' outer s, or in no orbital, as between the atoms. Most metals' empty p shells aren't projected on, so their neighbours' counts and shares take in part of that weight.", "These states are calculated without spin–orbit coupling, which would split Hf 5d."], "caution": "The crystal's structure or ground state is in some doubt; see the notes after the results.", "values": {"filled_shells": {"Hf 5d": {"electrons_per_atom": 3.0, "centre_eV": -3.29, "lower_mark_eV": null, "upper_mark_eV": -0.9}, "As 4s": {"electrons_per_atom": 1.6, "centre_eV": -11.09, "lower_mark_eV": -13.9, "upper_mark_eV": -5.9}, "As 4p": {"electrons_per_atom": 3.5, "centre_eV": -3.5, "lower_mark_eV": -7.6, "upper_mark_eV": -1.1}}, "states_at_the_fermi_level_per_eV_per_atom": 0.34, "mean_states_per_eV_per_atom_in_ranges_from_the_fermi_level": {"−1.5 to 0 eV": 0.4, "−0.3 to 0 eV": 0.3, "0 to 0.3 eV": 0.29, "0 to 1.5 eV": 0.21}, "shares_at_the_fermi_level_percent": {"As 4p": 57, "Hf 5d": 32, "As 4s": 7, "the rest": 4}, "states_at_the_fermi_level_per_eV_per_atom_of_its_element": {"Hf 5d": 0.33, "As 4s": 0.034, "As 4p": 0.29}}, "structure": {"origin_choice": 2, "cell": {"a": 3.743, "c": 8.082}, "sites": [["Hf", "2c", 0.25, 0.25, 0.2696], ["As", "2a", 0.75, 0.25, 0], ["As", "2c", 0.25, 0.25, 0.6178]], "relaxed_in": "r²SCAN", "starting_structure": "a calculated one from the Alexandria database"}, "ground_state": {"method": "r²SCAN", "program": "our DFT code", "energy_above_hull_meV_per_atom": 21, "magnetic_order": "none"}, "notes_on_the_results": {"notes": ["Part of Hf 5d lies far down, among the s bands, which pull its lower mark down to −9.7 eV, so that isn't given as a value.", "Within 1.5 eV of the Fermi level the density of states, per eV and atom and averaged over about 0.1 eV, is highest (0.78) at −1.45 eV. Within 1.5 eV of the Fermi level it is lowest (0.17) at +0.50 eV.", "The remaining notes are on the crystal's structure and ground state.", "The crystal lies 21 meV per atom above another structure of this formula, one from the Materials Project in space group Pnma."]}, "run_times": {"this_property": ["Our DFT code, r²SCAN single point with density of states (6 atoms, 500 k-points, 2,592-point k-mesh for the density of states): 34 s on 4 vCPUs (AMD EPYC)."]}}